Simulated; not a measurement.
{"formula": "CaHg2TeO6", "space_group": "R-3", "property": "spin–orbit splittings at the band edges", "method": {"name": "r²SCAN with spin–orbit coupling", "program": "dft", "known_error": "In our tests on 11 semiconductors with no atom heavier than tellurium, r²SCAN's split-off energies were typically 5% under the measured ones (in Carrier and Wei, arXiv:cond-mat/0403409), while its gaps are usually too narrow, and its spin splittings have had only one test against measurement (Sakano et al., arXiv:1205.3005)."}, "notes": ["The bands, and so the gap, were made self-consistent with spin–orbit coupling, with no atom moved.", "The crystal has an inversion, which with time reversal keeps every level twofold, so no band's spins are split.", "The remaining notes are on the crystal's structure and ground state.", "The gap in r²SCAN is typically 20 to 30% too narrow, by our tests."], "structure": {"cell": {"a": 5.674, "c": 14.401}, "sites": [["Ca", "3a", 0, 0, 0], ["Hg", "6c", 0, 0, 0.2487], ["Te", "3b", 0, 0, 0.5], ["O", "18f", 0.0357, 0.2944, 0.5778]], "relaxed_in": "r²SCAN", "starting_structure": "a calculated one from the Alexandria database"}, "values": {"r²SCAN_gap_without_the_coupling_eV": 1.31, "r²SCAN_gap_with_the_coupling_eV": 1.22, "valence_top_at": "Γ", "conduction_bottom_at": "Γ", "valence_spin_splitting_meV": 0, "valence_spin_splitting_coefficient_α_eV_Å": 0, "conduction_spin_splitting_meV": 0, "conduction_spin_splitting_coefficient_α_eV_Å": 0}, "ground_state": {"method": "r²SCAN", "program": "dft", "energy_above_hull_meV_per_atom": 1, "magnetic_order": "none"}, "notes_on_the_results": {"notes": ["Without the coupling, neither edge is a threefold level that lies clear of the other bands, so no split-off energy is given."]}, "run_times": {"this_property": ["r²SCAN+SOC single point with band energies (10 atoms, 4×4×4 k-mesh, with a search for the band edges over many further k-points): 5 s on 16 vCPUs (AMD EPYC)."]}}